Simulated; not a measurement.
{"formula": "FrK2I3", "space_group": "P-3m1", "property": "refractive index and optical absorption", "method": {"name": "r²SCAN+rVV10 by independent particles, moved to HSE06's gap, without excitons, local fields, phonons or spin–orbit coupling", "program": "dft", "known_error": "In our tests on 54 crystals with direct gaps over 1.2 eV, it missed the refractive index measured below the gap by 3% on average, while Abbe numbers were about a quarter too high, and absorption near the edge was often only half the measured."}, "notes": ["The onsets rest on HSE06's gap, which is too narrow in such halides, and leave out excitons, which lower a real edge and so take back part of that error. In our tests on five, that gap lay from 1.5 eV under the measured edge of absorption to 0.3 above it.", "The remaining notes are on the crystal's structure and ground state.", "Nearly all the compounds of Fr from which the hull is built are copies of like elements' compounds, so a missing competing phase is likelier than usual.", "The gap of a halide in r²SCAN+rVV10 is typically 25 to 35% too narrow, by our tests.", "With spin–orbit coupling a gap in r²SCAN+rVV10 is usually too narrow, so it needn't be nearer the real one than the gap without."], "caution": "Some of these results are doubtful; see the notes after them.", "values": {"refractive_index_at_long_wavelengths": 1.73, "electronic_permittivity": 3.0, "refractive_index_at_589_nm": 1.77, "refractive_index_at_589_nm_by_polarisation": {"across c": 1.77, "along c": 1.78}, "birefringence_at_long_wavelengths": 0.009, "birefringence_at_589_nm": 0.011, "abbe_number": 27, "onset_of_direct_absorption_at_1_per_μm_eV": 4.72, "onset_above_band_gap_eV": 0.04, "onset_of_direct_absorption_at_10_per_μm_eV": 5.55, "direct_absorption_at_589_nm_per_μm": 0, "efficiency_of_an_ideal_solar_cell_0.5_μm_thick_by_direct_absorption_percent": 0.0}, "structure": {"cell": {"a": 5.094, "c": 12.808}, "sites": [["Fr", "1a", 0, 0, 0], ["K", "2d", "1/3", "2/3", 0.3475], ["I", "1b", 0, 0, 0.5], ["I", "2d", "1/3", "2/3", 0.8042]], "relaxed_in": "r²SCAN+rVV10", "starting_structure": "a guess, made by putting other elements into another crystal's structure, with its cell estimated from like compounds, by learned potentials and a fit to DFT's volumes"}, "ground_state": {"method": "r²SCAN+rVV10", "program": "dft", "energy_above_hull_meV_per_atom": 27, "magnetic_order": "none"}, "notes_on_the_results": {"notes": ["Every transition is moved up by 0.51 eV, which makes the least direct gap 4.69 eV, as in HSE06. That is also its band gap.", "The transition across r²SCAN+rVV10's least direct gap, at Γ, is allowed: its Kane energy 2|p|²/m is 2.82 eV, as a mean over polarisations (0.00 across c and 8.5 along c). Another strong transition lies only 0.04 eV higher, and isn't counted.", "The polarisations' onsets lie close together: their spread, from where one reaches 1 per μm to where all do, is 0.04 eV.", "Up to 12 eV, the mean ε₂, smoothed by 0.1 eV, has peaks of 5.1 at 7.0 eV and 5.3 at 8.7 eV.", "Spin–orbit coupling, which is left out, narrows the least direct gap by 0.35 eV, and may move the onsets by as much."]}, "run_times": {"this_property": ["HSE06 single point with band energies (6 atoms, 36 k-points, bands at 3 k-points): 33 s on 16 vCPUs (Intel Xeon).", "r²SCAN+rVV10 single point with independent-particle optics, 2 runs (6 atoms, 72 k-points): 52 s (1 k-point for the optics, 22 empty bands) and 7.2 min (48 empty bands, k·p interpolation between the k-points) on 4 vCPUs (Intel Xeon).", "Together these used 41 vCPU-minutes."]}}